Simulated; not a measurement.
{"formula": "Cd3SiO5", "space_group": "P4/nmm", "property": "point defect", "of": {"defect": "Si vacancy"}, "method": {"name": "r²SCAN supercell at one k-point, searched from several starting structures in PBEsol, corrected for its size, and set against HSE06's band edges", "program": "VASP 6.6.1, with our DFT code for the band edges and the permittivity, and pydefect 0.10.1 for the correction"}, "notes": ["Charges from +4 to −4 were calculated, in a supercell of 72 atoms whose images lie 10.0 Å apart. There, at one mean-value k-point, away from Γ, VASP relaxed 60 defect structures with PBEsol, and then, with r²SCAN, the best at each charge that the defect held. A relaxation stops, often at its first step in the second functional, once it is predicted to gain under 4 meV more in the first or 8 meV in the second, and that gain is counted. One that runs out of steps may have up to 50 meV left. The size correction (after Kumagai and Oba) uses a static permittivity of 9.4 to 19.2 by axis.", "O₂ is taken as no richer than at 1000 K and 1 bar, and all else is at 0 K.", "The remaining notes are on the crystal's structure and ground state.", "The gap of an oxide of Zn, Cd, In or tetravalent Sn in r²SCAN is often half the real one."], "caution": "Some of these results are doubtful; see the notes after them.", "structure": {"origin_choice": 2, "cell": {"a": 6.827, "c": 4.997}, "sites": [["Cd", "2c", 0.25, 0.25, 0.4647], ["Cd", "4d", 0, 0, 0], ["Si", "2b", 0.75, 0.25, 0.5], ["O", "2c", 0.25, 0.25, 0.8938], ["O", "8i", 0.25, 0.5607, 0.3008]], "relaxed_in": "r²SCAN", "starting_structure": "a calculated one from the Materials Project"}, "values": {"host_band_gap_eV": 2.52, "stable_charges": [4, 3, 2, 1, 0, -2], "further_charges_may_be_stable": true, "transition_levels": [{"charges": "+4/+3", "above_valence_band_eV": 0.15, "below_conduction_band_eV": 2.36}, {"charges": "+3/+2", "above_valence_band_eV": 0.6, "below_conduction_band_eV": 1.91}, {"charges": "+2/+1", "above_valence_band_eV": 1.51, "below_conduction_band_eV": 1.0}, {"charges": "+1/0", "above_valence_band_eV": 1.69, "below_conduction_band_eV": 0.82}, {"charges": "0/-2", "above_valence_band_eV": 2.33, "below_conduction_band_eV": 0.19}], "formation_energy_with_fermi_level_at_valence_band_top_eV": {"+4": 1.57, "+3": 1.72, "+2": 2.33, "+1": 3.84, "0": 5.53, "-1": 7.92, "-2": 10.19, "-3": 12.97, "-4": 15.62}, "formation_energy_with_fermi_level_in_mid_gap_eV": 4.84, "growth_for_these_energies": {"favours_the_defect": "most", "chemical_potentials_from_elements_at_0_K_eV": {"Si": -7.28}, "in_equilibrium_with": ["O₂ gas at 1000 K and 1 bar", "solid CdO from the Materials Project", "solid Cd₂SiO₄ from the Materials Project"]}, "opposite_growth": {"chemical_potentials_from_elements_at_0_K_eV": {"Si": -4.46}, "in_equilibrium_with": ["elemental Cd", "solid CdO from the Materials Project", "solid Cd₂SiO₄ from the Materials Project"], "adds_to_formation_energy_eV": 2.83}, "unpaired_electrons": {"+4": 4, "+3": 3, "+2": 2, "+1": 1, "0": 0, "-2": 0}, "capture_of_a_carrier": {"charge_before": 1, "captures": "hole", "zero_phonon_line_eV": 1.52, "relaxation_energy_eV": 0.81, "mean_phonon_energy_meV": 77, "huang_rhys_factor": 10.6, "classical_barrier_to_nonradiative_capture_eV": 0.15, "emission_peak_if_radiative_eV": 0.7, "emission_width_at_300_K_eV": 0.62}}, "ground_state": {"method": "r²SCAN", "program": "our DFT code", "energy_above_hull_meV_per_atom": 1, "magnetic_order": "none"}, "notes_on_the_results": {"notes": ["Aligned by the mean electrostatic potential, HSE06's valence-band top lies 0.70 eV below r²SCAN's, and its conduction-band bottom 0.27 eV above r²SCAN's, whose gap is 1.54 eV with the supercell's settings. Unless it is said below, a deep level stays put while those edges move, so its depth changes by that edge's shift.", "The level (0/−2) takes more than one electron at once, but there the charge −1 lies 0.05 eV higher, so near that a negative U isn't shown.", "At a charge of −2, its 4 nearest O (at first 1.63 Å away) move by up to 0.2 Å outwards, and two O have formed a bond of 1.49 Å. At a charge of 0, its 4 nearest O (at first 1.63 Å away) move about 0.05 Å inwards, and 4 atoms have between them formed 2 O–O bonds of 1.49 Å. At a charge of +1, with one unpaired electron and 93% of the atoms' spin on four O, its 4 nearest O (at first 1.63 Å away) move about 0.1 Å inwards, and 4 atoms have between them formed 2 O–O bonds of 1.40 to 1.43 Å. At a charge of +2, with two unpaired electrons and 93% of the atoms' spin on four O, its 4 nearest O (at first 1.63 Å away) move about 0.1 Å inwards, and 4 atoms have between them formed 2 O–O bonds of 1.36 Å. At a charge of +3, with three unpaired electrons and 87% of the atoms' spin on four O, its 4 nearest O (at first 1.63 Å away) move about 0.2 Å inwards, and 4 atoms have between them formed 2 O–O bonds of 1.29 Å.", "At a charge of −4 it or the atoms near it can rearrange, but the best such structure that was found misses being stable by 0.40 eV where it comes nearest: its 4 nearest O (at first 1.63 Å away) move about 0.25 Å outwards.", "At a charge of +1 the defect can capture a hole from the valence-band top, which frees 1.52 eV. The atoms then move, by 2.5 amu^½ Å in mass-weighted distance, and give 0.81 eV to phonons, so the emission peaks at 0.70 eV. Of that relaxation, 0.33 eV is the correction for the cell's size, mostly for the ions' polarisation beyond it. The motion and its forces are only those within the cell. By the forces that set off that motion, the phonons' mean energy is 77 meV, and so the Huang–Rhys factor is 11. That makes the band 0.59 eV wide at half its height in the cold, and 0.62 eV at 300 K. The two states' parabolas cross 0.15 eV up, which is the classical barrier to capture without light. Any error in HSE06's gap passes into these energies. Stiff modes rule the phonons' mean energy, so the Huang–Rhys factor is a lower bound. The hole is taken from its band's edge, though by this method it first traps itself in this crystal, by 0.40 eV, which would lower the zero-phonon line by as much. In our tests in GaN, this method's emission peaks were 0.15 to 0.9 eV too low.", "At a charge of −2 or above, the vacancy's holes can bond the anions around it in many ways. So further starting structures brought those anions together, or moved one towards the empty site. The most promising new structures, if any, were also relaxed in r²SCAN, and count where it finds them clearly lower. A still lower one isn't ruled out. That near the valence-band top, and at so high a charge, (+4/+3) may not lie in the gap at all, given the error of the correction for the cell's size. That near the conduction-band bottom, and at so high a charge, (0/−2) may not lie in the gap at all, given the error of the correction for the cell's size.", "At a charge of −3, where it isn't stable, the last carriers may be the band's own, which only so small a cell holds near the defect. The size correction reaches 2.9 eV, so the energy at a charge of −3 and −4 is less sure. The level (+4/+3) lies inside r²SCAN's own valence band, and would leave the gap if it moved with that edge to HSE06's. The level (+3/+2) lies inside r²SCAN's own valence band, and would leave the gap if it moved with that edge to HSE06's. The level (0/−2) lies inside r²SCAN's own conduction band, and would leave the gap if it moved with that edge to HSE06's. By this method, the last hole at a charge of +4 is bound hardly more deeply, if at all, than one that traps itself in the perfect crystal, which gains 0.40 eV with its self-interaction avoided. So it may belong or pass to the host, and that charge may not be stable. The charge +1 is stable by only 0.09 eV, which is within this method's error, so it may not be stable at all. Its structure at a charge of +4 isn't described here, and may differ by bonds that are broken or made. Each charge's spin was chosen at a k-point that splits degenerate levels, and in PBEsol unless another came close there, so a higher one may be the true one. HSE06 often makes so wide a gap too narrow, by a few tenths of an eV or, in the widest, by over 2 eV, so levels may lie further from one edge or both than is given, and one just inside the true gap may be missed. The edges' error also passes into the formation energies of charged states, and of those with a shallow or localised carrier."], "on_the_method": {"known_error": "This sort of defect wasn't checked systematically, but donors' levels deeper than 0.1 eV were 0.4 eV from measured ones on average, and anion vacancies' 0.6 eV; formation energies were 0.5 eV off for Schottky and Frenkel pairs, nearly all in halides, and a like calculation of neutral oxygen vacancies was 0.8 eV off."}}, "run_times": {"this_property": ["Our DFT code, r²SCAN single point (18 atoms, 48 k-points): 8 s on 4 vCPUs (Intel Xeon 6975P-C).", "Our DFT code, HSE06 single point with band energies (18 atoms, 54 k-points, bands at 1 k-point): 34 s on 16 vCPUs (AMD EPYC).", "Our DFT code, r²SCAN single point with band energies (18 atoms, 108 k-points, bands at 4 k-points): 18 s on 4 vCPUs (AMD EPYC).", "Our DFT code, r²SCAN DFPT Γ-point phonons, permittivity and Born charges with their ground state (18 atoms, 72 k-points, further k-points of its own for the field's response): 83 s on 16 vCPUs (AMD EPYC).", "pydefect, finite-size charge corrections, 62 runs: 2 to 9 s each on 4 vCPUs, summing to 2.9 min.", "Its runs, timed or not, include those on the perfect crystal, and any on an element, but not those behind its hull of competing phases."]}}